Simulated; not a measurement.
{"formula": "TlCu2ZrF8", "space_group": "C2/m", "property": "electric field gradients and quadrupole couplings", "method": {"name": "r²SCAN+U (U = 3 eV on Cu)", "program": "dft", "known_error": "In our tests on 74 crystals, none a known magnet or with a U, 83 quadrupole couplings lay typically 10% from the measured ones, but small ones can be far off, and in four salts with nearly degenerate d orbitals Fe's Mössbauer splittings were mostly 1.6 to 3 times too large."}, "notes": ["The gradients are for atoms at rest. Vzz is the tensor's principal value of largest size. A coupling is the size of eQVzz/h, for the isotope's tabulated quadrupole moment Q (Stone, IAEA, INDC(NDS)-0833, 2021). A site's number counts its element's sites in the structure's order.", "Spin–orbit coupling is left out, which can move the gradients at and beside Tl. In our tests it moved some heavy elements' by next to nothing, and Bi's in Bi₂Se₃ by over half.", "We haven't compared a gradient at Tl with measurement, so the known error doesn't cover it.", "The gradients are those of the magnetic state, whose order, uneven filling of the orbitals or slight distortion can give a site a gradient or an asymmetry that the structure's symmetry forbids. Where it makes a site's atoms differ, the largest is given. An NQR line leaves out the hyperfine field of that order, which would split it.", "The remaining notes are on the crystal's structure and ground state.", "r²SCAN+U can choose the wrong magnetic order, or give one to a crystal that really has none."], "caution": "Some of these results are doubtful; see the notes after them.", "structure": {"cell": {"a": 8.105, "b": 6.425, "c": 7.885, "beta": 109.3}, "sites": [["Tl", "2a", 0, 0, 0], ["Cu", "4i", 0.4595, 0, 0.7932], ["Zr", "2c", 0, 0, 0.5], ["F", "4i", 0.2621, 0, 0.5616], ["F", "4i", 0.3401, 0, 0.9856], ["F", "8j", 0.027, 0.2171, 0.6917]], "relaxed_in": "r²SCAN+U (U = 3 eV on Cu)", "starting_structure": "a calculated one from the Alexandria database"}, "values": {"sites": {"Tl": {"Vzz_1e21_V_per_m2": -11.9, "asymmetry": 0.01}, "Cu": {"Vzz_1e21_V_per_m2": 9.68, "asymmetry": 0.39, "Vzz_axis": "towards a neighbouring F", "isotope": "63Cu", "quadrupole_coupling_size_MHz": 51.5, "highest_NQR_line_MHz": 26.4}, "Zr": {"Vzz_1e21_V_per_m2": -2.8, "asymmetry": 0.01, "isotope": "91Zr", "quadrupole_coupling_size_MHz": 11.9, "highest_NQR_line_MHz": 3.57}, "F1": {"Vzz_1e21_V_per_m2": 6.54, "asymmetry": 0.33}, "F2": {"Vzz_1e21_V_per_m2": 8.18, "asymmetry": 0.61}, "F3": {"Vzz_1e21_V_per_m2": 5.27, "asymmetry": 0.31}}}, "ground_state": {"method": "r²SCAN+U", "program": "dft", "energy_above_hull_meV_per_atom": 127, "magnetic_order": "ferromagnetic", "kind_of_order_is_decided_in_this_method": false}, "notes_on_the_results": {"notes": ["By Löwdin's projections, Cu's d orbitals hold 9.54 electrons, and dxy + dx²−y² − (dxz + dyz)/2 − dz² is +0.38, with z along the axis of Vzz. These counts move charge from anions to cations, so they compare only between sites with like neighbours, and to about 0.03 electron. A positive imbalance makes Vzz more positive, but uneven p orbitals, which aren't counted, often outweigh it.", "At Tl, Zr, F1, F2 and F3, a coarser mesh of k-points may change the gradient by up to a quarter, or by 0.04 × 10²¹ V/m² where it is small.", "The remaining notes are on the crystal's structure and ground state.", "The lowest calculated mixture of competing phases rests on the fitted energy of Cu, with which that metal's compounds are usually off by 0.1 eV for each of its atoms, and seldom by over 0.3. Alloys and other metal-rich compounds of Cu are left out in r²SCAN+U, and one of them might lower the mixture.", "The magnetic order is undecided, since the lowest states are too close to rank with confidence.", "The electrons with a U may settle in several states, and this is the lowest that a search found in this cell.", "The ground state's Fermi level lies about 0.2 eV above a gap of about 1.9 eV, with 1 electron between them for every 12 atoms, and about 0.2 eV below a gap of about 2.1 eV, with 1 hole between them for every 12 atoms.", "The crystal comes out as a metal with its U, which suits insulators: a U favours moments, and an order of charges or orbitals that would open a gap can be missed."]}, "run_times": {"this_property": ["r²SCAN+U single point with electric field gradients, 2 runs (12 atoms, spin-polarised): 66 s (480 k-points) and 81 s (1,008 k-points) on 16 vCPUs (Intel Xeon).", "r²SCAN+U single point (12 atoms, 480 k-points, spin-polarised): 1.9 min on 16 vCPUs (Intel Xeon).", "Together these used 70 vCPU-minutes."]}}